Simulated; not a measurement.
{"formula": "TiTaRhIr", "space_group": "I-4m2", "property": "magnetic moments under pressure", "method": {"name": "r²SCAN, from cells of slightly less and more volume with the shape and atoms relaxed, at 0 K", "program": "dft", "known_error": "In our tests of r²SCAN on three strongly magnetic metals, the net moment's fall with pressure was within 12% of the measured one in two of them, but three times too small in YFe₂, and in 29 crystals whose d ln m/d ln V was 1 or more, another meta-GGA found no magnetic order in half, and typically differed by a factor of two in the rest."}, "notes": ["The values leave out spin–orbit coupling."], "caution": "Some of these results are doubtful; see the notes after them.", "values": {"log_moment_slope_with_log_volume": 4.73, "hydrostatic_bulk_modulus_GPa": 246}, "structure": {"cell": {"a": 4.1, "c": 7.295}, "sites": [["Ti", "2a", 0, 0, 0], ["Ta", "2b", 0, 0, 0.5], ["Rh", "2c", 0, 0.5, 0.25], ["Ir", "2d", 0, 0.5, 0.75]], "relaxed_in": "r²SCAN", "starting_structure": "a calculated one from the Alexandria database"}, "ground_state": {"method": "r²SCAN", "program": "dft", "energy_above_hull_meV_per_atom": 69, "magnetic_order": "antiferromagnetic", "kind_of_order_is_decided_in_this_method": false}, "notes_on_the_results": {"notes": ["With 2% less and more volume (steps of 0.02 in ln V), and the shape and atoms relaxed, in the same magnetic order, the pressure changes by +5.13 and −4.70 GPa, which is a bulk modulus of 246 GPa. Each 1% of volume changes a by 0.38% and c by 0.24%.", "The integral of the spin density's size, which is 0.16 μB per atom, changes by −9.77% when squeezed and by +9.13% when stretched, so d ln m/d ln V is 4.73.", "Its elastic constants didn't settle whether the structure is mechanically stable, and these results are for it with its symmetry kept.", "The remaining notes are on the crystal's structure and ground state.", "The magnetic order is undecided, since the lowest states are too close to rank with confidence. DFT often gives a metal weak moments that the real one lacks, so this one's may not be real."]}, "run_times": {"this_property": ["r²SCAN relaxation in a fixed cell, 5 runs (8 atoms, 720 k-points, spin-polarised, 1 step): 17 to 29 s each on 16 vCPUs (Intel Xeon), summing to 2.0 min."]}}